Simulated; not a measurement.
{"formula": "PtO2", "space_group": "P6_3mc", "property": "point defect", "of": {"defect": "Pt vacancy"}, "method": {"name": "r²SCAN+rVV10 supercell at one k-point, searched from several starting structures in PBEsol, corrected for its size, and set against HSE06's band edges", "program": "VASP 6.6.1, with our DFT code for the band edges and the permittivity, and pydefect 0.10.1 for the correction"}, "notes": ["Charges from +2 to −4 were calculated, in a supercell of 72 atoms whose images lie 10.3 Å apart. There, at one mean-value k-point, away from Γ, VASP relaxed 51 defect structures with PBEsol, and then, with r²SCAN+rVV10, the best at each charge that the defect held. A relaxation stops, often at its first step in the second functional, once it is predicted to gain under 4 meV more in the first or 8 meV in the second, and that gain is counted. One that runs out of steps may have up to 50 meV left. The size correction (after Kumagai and Oba) uses a static permittivity of 3.7 to 12.9 by axis.", "The remaining notes are on the crystal's structure and ground state.", "In our tests on compounds of Rh, Ir, Pd, Pt or Au with oxygen or a halogen, the gap in r²SCAN+rVV10 was typically 30 to 50% narrower than HSE06's, which may itself be too wide."], "caution": "Some of these results are doubtful; see the notes after them.", "structure": {"cell": {"a": 3.118, "c": 8.246}, "sites": [["Pt", "2b", "1/3", "2/3", 0], ["O", "2a", 0, 0, 0.1133], ["O", "2b", "1/3", "2/3", 0.387]], "relaxed_in": "r²SCAN+rVV10", "starting_structure": "a calculated one from the Materials Project"}, "values": {"host_band_gap_eV": 3.04, "stable_charges": [0, -1, -2, -3], "further_charges_may_be_stable": true, "transition_levels": [{"charges": "0/-1", "above_valence_band_eV": 0.84, "below_conduction_band_eV": 2.21}, {"charges": "-1/-2", "above_valence_band_eV": 2.41, "below_conduction_band_eV": 0.64}, {"charges": "-2/-3", "above_valence_band_eV": 2.99, "below_conduction_band_eV": 0.05}], "formation_energy_with_fermi_level_at_valence_band_top_eV": {"0": 4.28, "-1": 5.12, "-2": 7.53, "-3": 10.52, "-4": 13.87}, "formation_energy_with_fermi_level_in_mid_gap_eV": 3.6, "growth_for_these_energies": {"chemical_potentials_from_elements_at_0_K_eV": {"Pt": -0.57}, "in_equilibrium_with": ["solid Pt₃O₄ from the Materials Project"]}, "unpaired_electrons": {"0": 0, "-1": 3, "-2": 2, "-3": 1}, "capture_of_a_carrier": {"charge_before": -2, "captures": "hole", "zero_phonon_line_eV": 2.41, "relaxation_energy_eV": 0.13, "mean_phonon_energy_meV": null, "huang_rhys_factor": null, "classical_barrier_to_nonradiative_capture_eV": null, "emission_peak_if_radiative_eV": 2.28, "emission_width_at_300_K_eV": 0.19}}, "ground_state": {"method": "r²SCAN+rVV10", "program": "our DFT code", "energy_above_hull_meV_per_atom": 73, "magnetic_order": "none"}, "notes_on_the_results": {"notes": ["Aligned by the mean electrostatic potential, HSE06's valence-band top lies 0.93 eV below r²SCAN+rVV10's, and its conduction-band bottom 0.52 eV above r²SCAN+rVV10's, whose gap is 1.60 eV with the supercell's settings. These values leave out spin–orbit coupling, which widens the ground state's gap by 0.02 eV. Unless it is said below, a deep level stays put while those edges move, so its depth changes by that edge's shift.", "No positive state was found to be stable in the gap (though the crossing (+2/0) lies only 0.20 eV inside the valence band).", "At a charge of −3, with one unpaired electron, its 6 nearest O (at first 2.03 Å away) move about 0.15 Å outwards. At a charge of −2, with two unpaired electrons, its 6 nearest O (at first 2.03 Å away) move about 0.2 Å outwards. At a charge of −1, with three unpaired electrons, its 6 nearest O (at first 2.03 Å away) move about 0.2 Å outwards. At a charge of 0, its 6 nearest O (at first 2.03 Å away) move about 0.2 Å outwards.", "By these energies the crystal can't form from O₂ at 1000 K and 1 bar (−1.10 eV for O), so the growth that needs the least of that gas is taken, whether or not it is the best.", "At a charge of −2 the defect can capture a hole from the valence-band top, which frees 2.41 eV. The atoms then move, by 0.5 amu^½ Å in mass-weighted distance, and give 0.13 eV to phonons, so the emission peaks at 2.28 eV. Of that relaxation, 0.08 eV is the correction for the cell's size, mostly for the ions' polarisation beyond it. The motion and its forces are only those within the cell. They relax too little within the cell for the phonons' energy to be told from noise, but by a classical estimate the band is 0.19 eV wide at half its height at 300 K. As it came, that energy is 64 meV, for a Huang–Rhys factor of 2.0, which is only for information. The two states' parabolas cross 10.1 eV up, which is the classical barrier to capture without light. Any error in HSE06's gap passes into these energies. With so little relaxation the barrier can't be told from noise either. In our tests in GaN, this method's emission peaks were 0.15 to 0.9 eV too low.", "At a charge of −2 or above, the vacancy's holes can bond the anions around it in many ways. So further starting structures brought those anions together, or moved one towards the empty site. The most promising new structures, if any, were also relaxed in r²SCAN+rVV10, and count where it finds them clearly lower. A still lower one isn't ruled out. That near the conduction-band bottom, and at so high a charge, (−2/−3) may not lie in the gap at all, given the error of the correction for the cell's size.", "These further numbers aren't settled. A state at a charge of +1 isn't counted, since some of the charge is in a band. If it is counted, then by r²SCAN+rVV10's own states, at +2, +1, 0, −1, −2, −3 and −4, (+1/0) lies 0.31 eV above the valence-band top. A carrier in a wide orbital is counted from its band edge there, and moves with it from r²SCAN to HSE06. The energy of so spread a hole depends on the cell. At its one k-point, the perfect crystal's highest filled level lies 0.05 eV below the valence-band top.", "The closed shell at a charge of −4 didn't come out stable, but may be, since in r²SCAN the size correction and the valence-band top's move to HSE06's come to over two thirds of its level's height.", "These numbers aren't settled, and are only for information. With the Fermi level at the valence-band top, the formation energy came out at 4.69 eV at a charge of +2.", "At a charge of −4, where it isn't stable, the last carriers may be the band's own, which only so small a cell holds near the defect. The size correction reaches 4.7 eV, so the energy at a charge of −2, −3 and −4 is less sure. The level (−2/−3) lies inside r²SCAN's own conduction band, and would leave the gap if it moved with that edge to HSE06's. Each charge's spin was chosen at a k-point that splits degenerate levels, and in PBEsol unless another came close there, so a higher one may be the true one. In such a compound of Pt, HSE06's gap may be too wide as well as too narrow, and the levels' depths err with it. The edges' error also passes into the formation energies of charged states, and of those with a shallow or localised carrier.", "The remaining notes are on the crystal's structure and ground state.", "The crystal lies 73 meV per atom above another structure of this formula, a measured one (COD 1530633) in space group Pnnm."], "on_the_method": {"known_error": "This sort of defect wasn't checked systematically, but donors' levels deeper than 0.1 eV were 0.4 eV from measured ones on average, and anion vacancies' 0.6 eV; formation energies were 0.5 eV off for Schottky and Frenkel pairs, nearly all in halides, and a like calculation of neutral oxygen vacancies was 0.8 eV off."}}, "run_times": {"this_property": ["Our DFT code, r²SCAN single point, 2 runs (6 atoms): 5 s (192 k-points) and 7 s (720 k-points) on 4 vCPUs (AMD EPYC).", "Our DFT code, r²SCAN single point with band energies, 3 runs (6 atoms, 192 k-points): from 6 s (bands at 30 k-points) to 8 s (bands at 89 k-points) on 4 vCPUs (AMD EPYC), summing to 20 s.", "Our DFT code, HSE06 single point with band energies (6 atoms, 192 k-points, bands at 5 k-points): 35 s on 16 vCPUs (Intel Xeon).", "Our DFT code, r²SCAN single point with band energies (6 atoms, 324 k-points, bands at 4 k-points): 9 s on 4 vCPUs (Intel Xeon).", "Our DFT code, r²SCAN DFPT Γ-point phonons, permittivity and Born charges with their ground state (6 atoms, 324 k-points, further k-points of its own for the field's response): 71 s on 4 vCPUs (Intel Xeon).", "pydefect, finite-size charge corrections, 46 runs: 2 to 3 s each on 4 vCPUs, summing to 1.8 min.", "Its runs, timed or not, include those on the perfect crystal, and any on an element, but not those behind its hull of competing phases."]}}